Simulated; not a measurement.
{"formula": "YPtAl3", "space_group": "I4mm", "property": "optical response and colour of a metal", "method": {"name": "r²SCAN", "program": "dft", "known_error": "In our tests on 21 metals, its reflectance near 633 nm missed the measured one by 4 percentage points in the median, but by 19 to 28 in copper, TiN and AuAl₂, and in an earlier test by 38 in VN."}, "notes": ["The spectrum is that of independent particles, without local fields or spin–orbit coupling. The free electrons' damping isn't calculated, but taken as 0.1 eV. The transitions between bands are smeared by 0.1 eV, and their lifetimes, which would smooth peaks and dips, are left out.", "A reflectance is a flat surface's at normal incidence, and the colour is that of its mirror reflection in daylight. They and ε are means over polarisations. The film is free-standing and has that mean ε, and the sunlight is AM1.5G. The sphere is far smaller than the wavelength, and a value for a range is a mean over photon energy.", "The lowest plasmon is taken as the first energy at which ε₁ rises through zero with an ε₂ under 2, or under 5 if that zero is sharp. The strongest peak of energy loss can lie far higher. Over 8 eV ε₁ often grazes zero, so the plasmon can be many eV wide, and another zero could have counted. Its energy hasn't been tested against measurement."], "values": {"unscreened_plasma_energy_of_free_electrons_eV": 5.11, "polarisation_of_plasmon_and_onset": "none, as they are those of the mean ε", "lowest_plasmon_eV": 15.24, "interband_onset_eV": null, "reflectance_percent": {"450 nm": 53, "550 nm": 56, "633 nm": 57, "650 nm": 57}, "permittivity_at_633_nm": {"ε1": -3.0, "ε2": 22}, "interband_ε2": {"0.5 eV": 43, "0.75 eV": 60, "1 eV": 32, "1.25 eV": 21, "1.5 eV": 20, "2 eV": 21, "3 eV": 14, "5 eV": 8.3}, "plasmonic_quality_−ε1/ε2_at_633_nm": 0.14, "colour_CIELAB": {"L*": 80, "a*": 1, "b*": 3, "C*": 3}, "sunlight_absorbed_by_an_opaque_piece_percent": 39, "daylight_through_a_10_nm_film_percent": 24, "width_of_hyperbolic_range_eV": 0.0, "absorption_of_a_small_sphere_in_water_um2_per_um3": {"400 to 700 nm": 16, "700 to 1350 nm": 5.7}, "mean_interband_ε2_from_800_to_2500_nm": 36}, "structure": {"cell": {"a": 4.207, "c": 10.759}, "sites": [["Y", "2a", 0, 0, 0], ["Pt", "2a", 0, 0, 0.3664], ["Al", "2a", 0, 0, 0.5896], ["Al", "4b", 0, 0.5, 0.2462]], "relaxed_in": "r²SCAN", "starting_structure": "a calculated one from the Alexandria database"}, "ground_state": {"method": "r²SCAN", "program": "dft", "energy_above_hull_meV_per_atom": 55, "magnetic_order": "none"}, "notes_on_the_results": {"notes": ["With the transitions between bands, the lowest plasmon lies at 15.24 eV, where the mean ε₁ rises through zero and ε₂, with the free electrons' part, is 0.62.", "Up to 8 eV, the mean ε₂ of the transitions between bands has a local peak of 59 at 0.7 eV. It is already over 1 at 0.3 eV, the lowest energy that is looked at, so no onset is given. A clear window, in which it stays under 1 just above the plasmon, is looked for only where the plasmon lies under 5 eV.", "At 633 nm, depending on the polarisation, it reflects 60% across c and 52% along c, a contrast of 7 points by the unrounded values.", "The absorption of a small sphere of it in water has no strong, clear peak between 0.5 and 5 eV, but rises to 65 μm² per μm³ by 5 eV. The sphere's plasmon needs ε₁ near −3.5 and a small ε₂.", "From 2.35 eV to 2.85 eV, ε₁ is negative for one polarisation and positive for another, and that is the widest of several such stretches. But to count as hyperbolic it has to be larger in size than ε₂ in both, and no such range is 0.05 eV wide. Within that stretch it comes nearest at 2.60 eV, where ε is −4.6 + 15i across c and 2.6 + 15i along c."]}, "run_times": {"this_property": ["r²SCAN single point with independent-particle optics (5 atoms, 600 k-points, 59 bands, k·p interpolation between the k-points): 55 s on 4 vCPUs (Intel Xeon)."]}}